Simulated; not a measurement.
{"title": "A matched pair for the selective deposition of Ru: Ru(acac)₃, with no inhibitor, on Ru(0001) and on AlN", "precursor": "Ru(acac)₃ [tris(acetylacetonato)ruthenium]", "co-reactant": "H₂ [hydrogen]", "series": ["Selective deposition: each precursor, with no inhibitor, on two surfaces. The first is bare Ru(0001), and the second is AlN(0001), with NH₂ on three in four of the top Al atoms and NH₃ on the rest", "Selective deposition: Ru(acac)₃ [tris(acetylacetonato)ruthenium], with no inhibitor, on two surfaces. The first is bare Ru(0001), and the second is each member in turn"], "method": "Plane-wave PAW DFT, on periodic slabs. Learned potentials quenched any glass and proposed the poses and paths, and r²SCAN+rVV10 refined the lowest, so it gives the structures, bond lengths and charges. The other functionals' energies are single points on those structures, with hybrids only where the slab has a gap. A lower pose or path may exist, and only a few sorts of first reaction were searched.", "known_errors": "Such calculations failed our test of whether they predict a measured selectivity. A kinetic rule, which we fixed beforehand, turned their energies into a call of growth on one surface, on the other, or with no selectivity. It was right for 22 of 50 published cases (44%), where always saying “no selectivity” is right for 25. Of the 25 selective cases it got 6 and had 3 backwards, and it called 9 of the other 25 selective. Where all the functionals agreed it was right for 19 of 38. On 24 further cases it got 11, as does that same guess. This tests the slabs, the energies and that rule together, and says nothing of any one energy's accuracy. The simpler comparisons of rates that are given here weren't tested themselves, and neither they nor the methods' agreement should be read as a forecast of whether or where a film grows. Each surface is one small, ideal patch, which is taken to stay as it is. A rate is that of the most reactive site that was found, however scarce, so a face with few such sites can seem as reactive as one with many. Steps, grain boundaries, dirt, later reactions, the precursor's decomposition in the gas and the growth of nuclei are left out, so a ratio of first steps' rates isn't a film's selectivity. This method's transition states missed our check against measurements: r²SCAN+rVV10 put 18 of 19, mostly of small molecules on silicon and metals, lower against the gas than experiments do, and was off by 0.38 eV on average (76% of their mean size, or 3.7 decades in a rate at 250 °C), and rev-vdW-DF2 by 0.30 eV (59%). A second check judged r²SCAN+rVV10's mean errors by pass marks that we fixed beforehand. Its measurements are mostly of small molecules, and its desorptions mostly of weakly bound ones, near 200 K. The 55 free-energy barriers to desorption from metals were 22% off, mostly too high, which passes, but is no better than guessing one value for all (rev-vdW-DF2 was 30% off, mostly too low, and misses). Without Au and Ag r²SCAN+rVV10's error is 32%, which would miss. The 31 on bare oxides and graphite were 18% off, which passes (rev-vdW-DF2 was 29% off, and misses). The 20 prefactors of desorption were 1.5 decades off, mostly too high, which only just passes, but is no better than guessing one value for all. The 16 free-energy barriers to a first reaction on metals were 26% off, mostly too low, which misses (rev-vdW-DF2 was 26% off, mostly too low, and misses). The 14 free-energy barriers to a layer's decomposition on metals were 51% off, mostly too high, which misses, and is no better than guessing one value for all (rev-vdW-DF2 was 50% off, and misses). The worst was four times too high, in a perfect layer that left its fragments no free site, and 3 more layers gave no value. The 10 chances that a precursor reacts at a collision were 4.2 decades off, too high in 8, which misses, and is no better than guessing one value for all (rev-vdW-DF2 was 4.0 decades off, too high in 8, and misses). About half of those references are our estimates from the dose that saturates a face, whereas the calculation is for its best site. The 12 chances that H₂ or CH₄ reacts at a collision with a metal were 1.6 decades off, too high in 12, which passes (rev-vdW-DF2 was 1.0 decades off, too high in 10, and passes). The 43 full layers' densities were 27% off, which misses. On metals the outcome was right for 42 of 43 molecules that react on heating, and 18 of 27 that leave whole, which misses. Another 5 of its slowest cases hadn't ended. No rate was checked for a precursor of Mo, Ru or Hf, on a native oxide, or for any precursor on a layer.", "definitions": "Energies are electronic ones, in eV, with no zero-point term. A binding energy, a top and a reaction energy count from the surface and the molecule apart, and are negative where they lie lower. A reaction's top is its highest saddle, or what stands in for one, and its products may lie higher still. Its barrier is that top above the whole molecule's bound state, as it's given. No barrier was searched between that state and the gas or a path's start, so the desorption barrier is taken as the binding's size. A reaction's values are those of the site where its path was followed, and its product may lie lower at another. A table of the fastest reaction's rates takes each method's own fastest at each temperature. A star marks what is bound to the surface, and ·H a molecule or ligand that has taken up a hydrogen.", "rates": {"about": "Rates are by transition-state theory, from each named method's energies on r²SCAN+rVV10's structures, with a value for each temperature. The spread is the range of the methods' logarithms. rev-vdW-DF2 and optB88-vdW are close kin, so their agreement shows little. Gases are ideal, with their translation, rigid rotation, symmetry number and spin. Calculated vibrations are r²SCAN+rVV10's harmonic ones, of the whole molecule and of the surface's light atoms that it engages. A small imaginary one counts as real, and any under 50 cm⁻¹ is raised to that. Every site is taken to cover 0.2 nm², to match the calculated one, to ignore its neighbours and to trap each molecule that strikes it while it's empty. Desorption follows from that by detailed balance. “At once” marks a constant over kT/h, about 10¹³ s⁻¹, where this theory fails and no spread is given. A reaction's rate is how fast an unreacted site is converted for good, if that were its only reaction. A product can fall back until its by-product leaves, or until a further step uses it up, which is assumed to take a second. Only the time that a site spends unreacted is counted, so a rate can exceed that step's. An H atom that splits off an arriving molecule on a metal is assumed not to return. The rate includes the wait for a molecule, so it can't exceed the collisions, and methods that all reach that limit may still differ on the barrier. Tunnelling, other conformers and a weakly bound molecule's free gliding are left out, so the spread isn't the whole error. These are single steps on an ideal face, and not rates of growth.", "celsius": [150, 250, 350], "pressures_Pa": {"precursor": 10, "co-reactant": 100}}, "surfaces": {"Ru(0001)": {"is": "bare Ru(0001)", "work_function_eV": {"r²SCAN+rVV10": 5.14}}, "AlN": {"is": "AlN(0001), with NH₂ on three in four of the top Al atoms and NH₃ on the rest", "note": "The slab is undoped, so the field of the crystal's spontaneous polarisation isn't screened by carriers. Its lowest empty level lies at its back, which narrows its gap and can take an adsorbate's electron.", "slab's_band_edges_from_the_vacuum_eV": {"r²SCAN+rVV10": {"highest_filled": -5.23, "lowest_empty": -2.34}, "HSE06-D3(BJ)": {"highest_filled": -5.87, "lowest_empty": -2.4}}}}, "precursor_on_the_clean_surfaces": {"Ru(0001)": {"cell": "1.57 nm², 100 atoms before the gas, 3×3 k-points and 540 eV", "doubts": ["Some of these results are doubtful; see the notes after them."], "whole_molecule": {"held_by": "3 bonds between its Ru and the face's Ru, 5 bonds between its O and the face's Ru and 4 bonds between its C and the face's Ru", "shortest_distances_Å": {"its Ru to the face's Ru": 2.56, "its O to the face's Ru": 2.08, "its C to the face's Ru": 2.2}, "its_most_stretched_bond": "Ru–O, by 118%", "bader_charge_of_the_bound_molecule_e": -1.38, "binding_energy_eV": {"r²SCAN+rVV10": -4.89, "rev-vdW-DF2": -4.02, "optB88-vdW": -3.92, "spread": "0.97 eV (20%)"}, "vibrations": "calculated", "desorption": {"log10_prefactor_per_second_at_250_C": 22.9, "log10_rate_constant_per_second": {"r²SCAN+rVV10": [-36.3, -24.9, -17.3], "rev-vdW-DF2": [-26.0, -16.6, -10.3], "optB88-vdW": [-24.7, -15.5, -9.4], "spread": [11.6, 9.4, 7.9]}}}, "fastest_reaction_by_r²SCAN+rVV10_at_250_C": {"equation": "Ru(acac)₃ → C₁₅H₂₀O₆Ru* + H*, by C–H scission", "doubts": ["Some of these results are doubtful; see the notes after them."], "sort": "scission of one of its C–H bonds", "lengths_at_its_top_Å": {"C–H, parting": 1.4}, "bader_charge_of_the_gas's_atoms_at_its_end_e": -1.54, "vibrations": "calculated", "log10_prefactor_per_second_at_250_C": 12.4, "notes_on_the_results": {"doubts": ["By r²SCAN+rVV10 at 250 °C its H could return within a second, so its rate holds only if that H is carried off.", "Its reaction energy is that of a lower form of the product, to which no way was calculated."]}}, "other_reactions": [{"equation": "Ru(acac)₃ → Ru(acac)₂* + acac*", "doubts": ["Some of these results are doubtful; see the notes after them."], "notes_on_the_results": {"doubts": ["At 250 °C its product mostly falls back.", "Its saddle is that of one stage of the reaction, and wasn't joined to the reactants and the product, so a higher one may lie on the way.", "On its path the molecule comes near its periodic image, so the values include that contact."]}}], "notes_on_the_results": {"doubts": ["The bound molecule comes within 2.9 Å of its periodic image, so its energy includes that contact.", "The bound molecule has a bond far longer than in the gas (Ru–O, by 118%), so it's only loosely called whole. Its binding, and the barriers that count from it, are those of a molecule that has already opened or partly come apart."]}}, "AlN": {"cell": "1.00 nm², 144 atoms before the gas, 1×1 k-points and 540 eV", "doubts": ["Some of these results are doubtful; see the notes after them."], "whole_molecule": {"held_by": "no bond or hydrogen bond, going by distances", "shortest_distances_Å": {"its H to the face's N": 2.59}, "bader_charge_of_the_bound_molecule_e": -0.03, "binding_energy_eV": {"r²SCAN+rVV10": -0.89, "rev-vdW-DF2": -0.75, "optB88-vdW": -1.12, "HSE06-D3(BJ)": -0.93, "spread": "0.37 eV (42%)"}, "vibrations": "calculated", "desorption": {"log10_prefactor_per_second_at_250_C": 20.4, "log10_rate_constant_per_second": {"r²SCAN+rVV10": [11.1, 12.9, "at once"], "rev-vdW-DF2": [12.6, "at once", "at once"], "optB88-vdW": [8.3, 10.6, 12.2], "HSE06-D3(BJ)": [10.5, 12.4, "at once"], "spread": [4.3, null, null]}}}, "fastest_reaction_by_r²SCAN+rVV10_at_250_C": {"equation": "N–H* + Ru(acac)₃ → N–Ru(acac)₂* + Hacac", "doubts": ["Some of these results are doubtful; see the notes after them."], "sort": "exchange of its acac with the face's N–H", "lengths_at_its_top_Å": {"N–H, parting": 1.66, "H–O, forming": 1.05, "Ru–N, forming": 2.05}, "reaction_energy_with_the_by_product_in_the_gas_eV": {"r²SCAN+rVV10": 0.64, "rev-vdW-DF2": 0.63, "optB88-vdW": 0.43, "HSE06-D3(BJ)": 0.45, "spread": "0.21 eV (33%)"}, "desorption_barrier_of_the_by_product_eV": {"r²SCAN+rVV10": 0.53, "rev-vdW-DF2": 0.41, "optB88-vdW": 0.7, "HSE06-D3(BJ)": 0.23, "spread": "0.47 eV (89%)"}, "vibrations": "calculated", "log10_prefactor_per_second_at_250_C": 11.9, "notes_on_the_results": {"doubts": ["On its path the molecule comes near its periodic image, so the values include that contact."]}}, "notes_on_the_results": {"doubts": ["The bound molecule comes within 2.7 Å of its periodic image, so its energy includes that contact."]}}}, "co_reactant_on_the_clean_surface": {"Ru(0001)": {"cell": "1.01 nm², 64 atoms before the gas, 3×3 k-points and 510 eV", "doubts": ["Some of these results are doubtful; see the notes after them."], "whole_molecule": {"held_by": "2 bonds between its H and the face's Ru", "shortest_distances_Å": {"its H to the face's Ru": 1.7}, "its_most_stretched_bond": "H–H, by 28%", "bader_charge_of_the_bound_molecule_e": -0.07, "binding_energy_eV": {"r²SCAN+rVV10": -0.68, "rev-vdW-DF2": -0.51, "optB88-vdW": -0.43, "spread": "0.25 eV (37%)"}, "vibrations": "calculated", "desorption": {"log10_prefactor_per_second_at_250_C": 14.7, "log10_rate_constant_per_second": {"r²SCAN+rVV10": [7.1, 8.5, 9.5], "rev-vdW-DF2": [9.1, 10.2, 10.9], "optB88-vdW": [10.1, 11.0, 11.6], "spread": [3.0, 2.5, 2.1]}}}, "fastest_reaction_by_r²SCAN+rVV10_at_250_C": {"equation": "H₂ → H* + H*", "doubts": ["Some of these results are doubtful; see the notes after them."], "sort": "scission of its H–H bond", "lengths_at_its_top_Å": {"H–H, parting": 1.17}, "bader_charge_of_the_gas's_atoms_at_its_end_e": -0.56, "barrier_eV": {"r²SCAN+rVV10": 0.02, "rev-vdW-DF2": 0.03, "optB88-vdW": 0.04, "spread": "0.02 eV"}, "top_eV": {"r²SCAN+rVV10": -0.66, "rev-vdW-DF2": -0.48, "optB88-vdW": -0.38, "spread": "0.28 eV (42%)"}, "reaction_energy_eV": {"r²SCAN+rVV10": -1.38, "rev-vdW-DF2": -1.17, "optB88-vdW": -1.04, "spread": "0.34 eV (25%)"}, "vibrations": "calculated", "notes_on_the_results": {"doubts": ["By r²SCAN+rVV10 at 250 °C its H could return within a second, so its rate holds only if that H is carried off."]}}, "log10_rate_of_the_fastest_reaction_per_site_per_second": {"r²SCAN+rVV10": [6.3, 6.2, 6.2], "rev-vdW-DF2": [6.3, 6.2, 6.2], "optB88-vdW": [6.3, 6.2, 6.2], "spread": [0.0, 0.0, 0.0]}, "notes_on_the_results": {"doubts": ["The bound molecule has a bond far longer than in the gas (H–H, by 28%), so it's only loosely called whole."]}}}, "co_reactant_on_what_the_precursor_leaves_at_250_C": {"AlN": {"the_fragment": "It's the product of N–H* + Ru(acac)₃ → N–Ru(acac)₂* + Hacac. The fragment is taken as given. By r²SCAN+rVV10 at 250 °C and 10 Pa it forms at 10^-8.6 s⁻¹ for each site. That first reaction has doubts of its own. An atom that is called the face's may be the fragment's.", "cell": "1.00 nm², 172 atoms before the gas, 1×1 k-points and 540 eV", "doubts": ["Some of these results are doubtful; see the notes after them."], "whole_molecule": {"held_by": "no bond or hydrogen bond, going by distances", "shortest_distances_Å": {"its H to the face's O": 2.55}, "bader_charge_of_the_bound_molecule_e": -0.01, "binding_energy_eV": {"r²SCAN+rVV10": -0.09, "rev-vdW-DF2": -0.1, "optB88-vdW": -0.13, "HSE06-D3(BJ)": -0.11, "spread": "0.04 eV"}, "vibrations": "calculated", "desorption": {"log10_rate_constant_per_second": {"r²SCAN+rVV10": ["at once", "at once", "at once"], "rev-vdW-DF2": ["at once", "at once", "at once"], "optB88-vdW": [12.9, 13.0, 13.1], "HSE06-D3(BJ)": ["at once", "at once", "at once"]}}}, "fastest_reaction_by_r²SCAN+rVV10_at_250_C": {"equation": "Ru(acac)₂* + H₂ → RuH(acac)* + Hacac", "sort": "transfer of its hydrogen to the fragment's acac", "lengths_at_its_top_Å": {"H–H, parting": 1.1, "H–O, forming": 1.16, "Ru–H, forming": 1.69}, "barrier_eV": {"r²SCAN+rVV10": 0.97, "rev-vdW-DF2": 1.02, "optB88-vdW": 1.05, "HSE06-D3(BJ)": 1.0, "spread": "0.08 eV (8%)"}, "top_eV": {"r²SCAN+rVV10": 0.88, "rev-vdW-DF2": 0.92, "optB88-vdW": 0.92, "HSE06-D3(BJ)": 0.89, "spread": "0.04 eV (5%)"}, "reaction_energy_with_the_by_product_in_the_gas_eV": {"r²SCAN+rVV10": 0.5, "rev-vdW-DF2": 0.45, "optB88-vdW": 0.73, "HSE06-D3(BJ)": 0.26, "spread": "0.47 eV (94%)"}, "desorption_barrier_of_the_by_product_eV": "The products lie under 0.1 eV higher apart than where the path ended, which may be a strained state.", "vibrations": "calculated", "log10_prefactor_per_second_at_250_C": 10.3, "notes_on_the_results": {"doubts": ["A path with a saddle 1.21 eV lower was passed over, for its poorer product or its other stages."]}}, "log10_rate_of_the_fastest_reaction_per_site_per_second": {"r²SCAN+rVV10": [-8.1, -5.9, -4.4], "rev-vdW-DF2": [-8.6, -6.3, -4.8], "optB88-vdW": [-8.6, -6.3, -4.8], "HSE06-D3(BJ)": [-8.2, -6.0, -4.5], "spread": [0.5, 0.4, 0.4]}, "notes_on_the_results": {"doubts": ["D3's coefficients for Ru switch near these structures, by a step of about 0.15 eV for each such atom, so HSE06-D3(BJ)'s values are less sure."]}}}, "comparison": {"about": "These are calculated steps on ideal slabs, and no forecast of whether or where a film grows, even where the methods agree. A rule that we built on such steps called 22 of 50 published cases of selective deposition rightly (44%), where always saying “no selectivity” gets 25. What follows comes from the same states as the rates above. The precursor's uptake is how often an empty site gains it for at least a second. Where the bound molecule stays that long, every collision is assumed to count, less any that a calculated saddle before that state turns back. Otherwise it's the collisions times the chance of its likeliest reaction that leaves its central atom there. It has a range where a product can fall back or carry that atom off, or where the whole molecule, if it ignored its neighbours, would fill most sites but leaves within a second, as the further step that uses that state up takes a second or no time. Where r²SCAN+rVV10 has a by-product leave within that second, its calculated exit is the further step, and gives no range.", "log10_of_the_precursor's_uptake_on_Ru(0001)_over_that_on_AlN": {"r²SCAN+rVV10": [13.6, 12.7, 12.0], "rev-vdW-DF2": [15.5, 14.2, 13.3], "optB88-vdW": [9.2, 9.1, 9.0], "spread": [6.3, 5.1, 4.3]}, "at_250_C": "By r²SCAN+rVV10, on Ru(0001) the precursor binds by 4.9 eV and stays, and is assumed to be taken up at every collision, which is an upper limit, as any barrier on its way in is left out. On Ru(0001) its bound state already has a bond far longer than in the gas, and so is partly reacted. On AlN the precursor is taken up by reacting (N–H* + Ru(acac)₃ → N–Ru(acac)₂* + Hacac), at about 10^-9 s⁻¹. On AlN part of that reaction's way has no calculated top, so the rate may be too high. Its calculated uptake is at least tenfold faster on Ru(0001) by all 3 methods."}}